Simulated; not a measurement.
{"formula": "Sb", "space_group": "R-3m", "property": "the elastic constants, and the bulk, shear and Young's moduli", "method": {"name": "small strains, starting from the crystal as relaxed in r²SCAN", "program": "VASP 6.6.1", "run_in": "r²SCAN", "as_run": ["VASP strained the relaxed crystal, in r²SCAN."], "by_quantity": ["bulk modulus: r²SCAN, Hill's mean"], "in_general": "The cell is strained slightly along each independent direction, its atoms are relaxed, and the elastic constants are read from the stresses, in the ground state's own method and magnetic order. The moduli are Hill's means for a dense polycrystal at 0 K. They say how a perfect crystal gives at first, and nothing of when it yields or breaks. Our DFT code, VASP or ABINIT gives the forces and stresses, and our own scripts fit the constants to them. Outside our DFT code they also relax the atoms, and they correct VASP's stress for its cutoff."}, "notes": ["VASP strained the relaxed crystal, in r²SCAN."], "caution": "Some of these results are doubtful; see the notes after them.", "structure": {"cell": {"a": 4.352, "c": 11.56}, "sites": [["Sb", "6c", 0, 0, 0.2313]], "relaxed_in": "r²SCAN", "starting_structure": "a measured one from the Crystallography Open Database"}, "values": {"bulk_modulus_in_GPa": 34, "shear_modulus_in_GPa": 25, "Young's_modulus_in_GPa": 60}, "notes_on_the_results": {"notes": ["Elastic constants in GPa (atoms relaxed under strains of about 1%, x along a and y in the plane of a and b): C₁₁ = 97.1, C₁₂ = 25.6, C₁₃ = 19.3, C₃₃ = 31.9, C₄₄ = 30.0, C₁₄ = −18.8.", "A polycrystal, by Hill's mean: bulk modulus 34.2 GPa, shear modulus 24.7 GPa, Young's modulus 59.7 GPa, Poisson's ratio 0.21. The crystal is so anisotropic that the mean is only a rough guide, since Reuss's and Voigt's bounds put the bulk modulus between 29.0 and 39.4 GPa and the shear modulus between 19.5 and 29.9 GPa."]}, "run_times": {"this_calculation": ["The learned potential PET-OMat, finite-difference Hessian to precondition DFT's relaxation, 4 runs (2 atoms): 8 to 9 s each on 4 vCPUs (Intel Xeon), summing to 35 s.", "VASP, r²SCAN relaxation in a fixed cell for the elastic constants, 4 runs (2 atoms, 19×19×19 k-mesh): from 10 min (2 steps) to 15 min (3 steps) on 32 vCPUs, summing to 51 min.", "Together these used 27 vCPU-hours."]}}